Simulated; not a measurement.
{"formula": "Rh2IrZn5", "space_group": "I4/mmm", "property": "plasma frequency and Fermi velocity", "method": {"name": "r²SCAN", "program": "The DFT code and BoltzTraP2 26.3.1", "known_error": "In our tests on 28 metals, its plasma frequencies missed the measured ones by 13% in the median and were mostly too high, most of all in the magnets Fe and FeSn, at 1.7 and 2.6 times the measured."}, "notes": ["BoltzTraP2 interpolated the bands from 453 irreducible k-points. The sums over the Fermi surface are at 300 K, without spin–orbit coupling. The plasma frequency is Drude's, unscreened. All electrons are taken to have one mean free path λ, which isn't calculated. Correlations that make electrons heavier are left out."], "values": {"plasma_frequency_eV": 4.66, "rms_fermi_velocity_1e5_m_per_s": 6.13, "resistivity_times_mean_free_path_1e-16_ohm_m2": 14.6, "lowest_plasma_frequency_eV": 4.17, "highest_plasma_frequency_eV": 5.52, "resistivity_times_mean_free_path_along_best_axis_1e-16_ohm_m2": 11.2, "resistivity_times_mean_free_path_along_worst_axis_1e-16_ohm_m2": 17.3}, "structure": {"cell": {"a": 6.004, "c": 5.949}, "sites": [["Rh", "4c", 0, 0.5, 0], ["Ir", "2a", 0, 0, 0], ["Zn", "2b", 0, 0, 0.5], ["Zn", "8f", 0.25, 0.25, 0.25]], "relaxed_in": "r²SCAN", "starting_structure": "a calculated one from the Alexandria database"}, "ground_state": {"method": "r²SCAN", "program": "dft", "energy_above_hull_meV_per_atom": 16, "magnetic_order": "none"}, "notes_on_the_results": {"notes": ["The plasma frequency is 4.17 eV in the ab plane and 5.52 along c, with a root mean square of 4.66. On their own k-mesh, these sums have 0.30 states per eV and atom at the Fermi level.", "The resistivity times λ is 17.3 × 10⁻¹⁶ Ω m² in the ab plane and 11.2 along c, with a harmonic mean of 14.6."]}, "run_times": {"this_property": ["r²SCAN single point with band energies, 2 runs (8 atoms, 8×8×8 k-mesh): 14 s (bands at 75 k-points) and 21 s (bands at 180 k-points) on 4 vCPUs (Intel Xeon).", "r²SCAN single point with band energies, 3 runs (8 atoms, 8×8×8 k-mesh): from 14 s (bands at 453 k-points) to 19 s (bands at 320 k-points) on 16 vCPUs (Intel Xeon), summing to 50 s.", "BoltzTraP2, band interpolation and Boltzmann transport, 3 runs (8 atoms, 4 bands): from 6 s (75 irreducible k-points) to 10 s (180 irreducible k-points) on 4 vCPUs (AMD EPYC), summing to 24 s.", "Together these used 17 vCPU-minutes."]}}